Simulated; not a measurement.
{"material": "amorphous B₃₄Al₂₅P₂₅Si₁₆ oxide", "family": "silicate glasses and oxynitrides", "design": {"base": "B", "second": "Al", "second_percent": 25, "third": "P", "third_percent": 25, "fourth": "Si", "fourth_percent": 16, "nitrogen": 0}, "nominal_atomic_percent": {"Al": 8.83, "B": 12.01, "O": 64.66, "P": 8.83, "Si": 5.65}, "method": "One cell of this glass, which learned potentials quenched from the melt and DFT then relaxed. One cell's values scatter about the glass's. Springs kept the hot anions from pairing. So fast a quench leaves more disorder than a real glass has, and the composition may really crystallise or unmix. VASP then calculated the cells in r²SCAN+rVV10 at one k-point, without spin. A cell counts as relaxed if no force is over 0.15 eV/Å. A learned potential proposes how the ions follow a strain or a field, and directions in which it slides are pinned. That can leave one cell's modulus a fifth too high. The moduli are Voigt's averages, an upper bound. Neighbours are counted within 1.32 times the cation's usual distance to its three nearest anions, and their means are over the cations. The mean bond length averages each kind of bond's median. The formation energy is from the elements' crystals and molecules, whose runs had their own cutoff and k-meshes, with no correction. The electrons' responses are plain r²SCAN's. The spectrum is of independent electrons on a finer mesh, with the empty bands raised by HSE06's shift. Tauc's line is fitted where α is 30,000 to 200,000 per cm, and no gap is given where it ends well below the cells' lowest transitions. The index is at 633 nm, from ε∞ in a finite field, with that spectrum's dispersion.", "check_against_measurements": {"summary": "Against measurements on dense films and bulk glasses of oxides and oxynitrides, this method's mean error, and its root-mean-square error in a change, were: density 1% low and 5% (45 cases); Young's modulus 18% low and 21% (29 cases); index 1% high and 3% (34 cases); dielectric constant κ 3% low and 37% (76 cases); Tauc gap 13% low and 23% (31 cases, and 1 with no value). Over amorphous materials of all sorts, they were 1% high and 2% for 50 bond lengths, and 1% high and 13% for 53 coordination numbers. No formation energy or thermal conductivity was compared.", "properties": {"density": {"bar": "met", "least_change_taken_as_resolved": "12%"}, "Young's modulus": {"bar": "missed, with an error in a change of 21% (23% among films), against a bar of 11% and 64% for predicting no change", "least_change_taken_as_resolved": "26%"}, "refractive index": {"bar": "missed, with an error in a change of 4.1% among films, against a bar of 3.5% and 19% for predicting no change", "least_change_taken_as_resolved": "7%"}, "dielectric constant κ": {"bar": "missed, with an error in a change of 37% (45% among films), against a bar of 15% and 90% for predicting no change", "least_change_taken_as_resolved": "57%"}, "Tauc gap": {"bar": "missed, with an error in a change of 23%, against a bar of 9% and 39% for predicting no change", "least_change_taken_as_resolved": "26%"}, "mean bond length": {"bar": "missed, with an error in a change of 2.7% among films, against a bar of 2% and 22% for predicting no change", "least_change_taken_as_resolved": "4%"}, "mean coordination number": {"bar": "missed, with an error in a change of 13% (15% among films), against a bar of 10% and 69% for predicting no change", "least_change_taken_as_resolved": "17%"}}}, "atoms_in_the_cell": {"Al": 9, "B": 12, "O": 66, "P": 9, "Si": 6}, "density_g_per_cm3": 2.198, "youngs_modulus_gpa": 50.594, "mean_coordination": 3.722, "mean_bond_length_angstrom": 1.564, "formation_energy_ev_per_atom": -2.715, "static_dielectric_constant": 3.967, "refractive_index": 1.475, "tauc_gap_ev": 7.49, "bulk_modulus_gpa": 37.168, "shear_modulus_gpa": 19.87, "electronic_dielectric_constant": 2.151, "hse06_gap_between_levels_at_gamma_ev": 5.898, "failures": [], "structure_from_the_learned_potential": {"cubic_cell_side_angstrom": 11.162, "positions_angstrom": {"Al": [[1.76, 9.448, 5.845], [9.442, 6.623, 7.845], [7.604, 5.232, 5.581], [8.95, 1.355, 5.966], [0.671, 2.578, 0.367], [2.348, 9.921, 0.881], [10.996, 5.43, 5.194], [5.852, 9.433, 5.753], [5.825, 3.132, 1.415]], "B": [[1.095, 7.657, 0.428], [10.066, 6.544, 0.575], [9.106, 9.984, 2.874], [3.007, 7.218, 4.668], [6.896, 5.982, 8.26], [10.951, 7.666, 5.409], [7.039, 7.576, 10.097], [9.619, 3.607, 4.525], [6.596, 7.452, 4.04], [3.092, 3.077, 4.879], [10.057, 9.996, 5.191], [7.773, 2.863, 10.528]], "O": [[2.587, 4.826, 0.308], [3.929, 10.157, 8.76], [10.387, 6.91, 6.403], [3.045, 5.278, 8.059], [4.608, 8.702, 6.826], [11.003, 4.061, 3.921], [2.347, 11.046, 5.562], [7.585, 1.336, 4.759], [7.285, 6.324, 9.526], [10.177, 5.402, 8.849], [7.07, 7.087, 2.787], [9.879, 11.019, 2.421], [6.255, 2.59, 3.014], [5.596, 5.876, 7.874], [6.02, 8.658, 4.238], [4.166, 1.485, 9.65], [8.29, 1.692, 7.512], [4.947, 4.649, 1.37], [8.633, 3.253, 3.493], [6.658, 8.584, 9.254], [8.161, 9.405, 2.098], [7.223, 3.377, 0.452], [3.546, 11.016, 0.251], [0.001, 9.081, 5.586], [0.281, 6.967, 4.395], [1.764, 8.642, 11.0], [0.015, 3.687, 10.339], [6.713, 6.57, 5.053], [8.745, 3.564, 9.776], [2.213, 1.933, 11.029], [2.611, 8.474, 4.747], [7.374, 1.669, 10.024], [10.658, 1.301, 0.535], [3.402, 3.749, 5.995], [10.261, 9.953, 0.138], [3.642, 1.805, 4.706], [7.248, 9.44, 6.772], [9.05, 8.186, 8.352], [7.179, 7.737, 0.261], [9.908, 11.063, 5.91], [3.287, 8.976, 2.086], [0.718, 1.627, 3.794], [1.032, 4.887, 6.323], [4.567, 2.031, 0.857], [0.911, 3.355, 1.882], [8.299, 10.614, 8.917], [0.024, 6.984, 11.114], [6.058, 0.47, 8.148], [3.747, 1.116, 7.135], [7.893, 5.73, 7.332], [3.374, 6.738, 3.387], [9.515, 5.349, 0.126], [3.15, 6.367, 5.708], [9.419, 7.195, 1.559], [9.27, 4.978, 5.068], [4.908, 10.933, 5.368], [3.803, 7.655, 8.929], [6.838, 3.7, 5.186], [9.85, 2.723, 5.524], [1.035, 10.801, 1.555], [3.985, 6.866, 1.011], [2.298, 3.622, 3.904], [9.325, 9.503, 4.153], [4.654, 5.551, 10.23], [2.192, 8.938, 7.485], [1.574, 7.167, 1.701]], "P": [[3.639, 8.849, 7.962], [3.593, 1.341, 11.102], [7.309, 2.69, 4.107], [3.038, 7.493, 2.087], [0.915, 3.001, 3.355], [10.723, 11.002, 1.053], [3.685, 0.593, 5.658], [9.941, 4.501, 10.047], [3.945, 5.335, 0.464]], "Si": [[2.584, 5.074, 6.507], [7.834, 9.22, 8.257], [4.243, 6.067, 8.75], [7.932, 7.863, 1.682], [7.586, 0.859, 8.64], [4.521, 0.501, 8.436]]}}, "structure_relaxed_by_dft": {"cubic_cell_side_angstrom": 11.233, "positions_angstrom": {"Al": [[1.747, 9.488, 5.888], [9.5, 6.652, 7.895], [7.693, 5.269, 5.628], [8.964, 1.322, 5.964], [0.707, 2.656, 0.414], [2.359, 9.971, 0.911], [11.079, 5.448, 5.252], [5.855, 9.498, 5.795], [5.861, 3.15, 1.387]], "B": [[1.109, 7.692, 0.463], [10.115, 6.584, 0.596], [9.181, 10.035, 2.86], [3.04, 7.253, 4.703], [6.944, 6.03, 8.315], [11.012, 7.693, 5.453], [7.081, 7.642, 10.148], [9.711, 3.592, 4.582], [6.654, 7.519, 4.061], [3.109, 3.079, 4.938], [10.104, 10.026, 5.197], [7.829, 2.883, 10.565]], "O": [[2.596, 4.906, 0.283], [3.921, 10.201, 8.823], [10.471, 6.936, 6.467], [3.092, 5.321, 8.098], [4.62, 8.784, 6.877], [11.099, 4.07, 3.998], [2.374, 11.074, 5.608], [7.62, 1.388, 4.737], [7.332, 6.385, 9.58], [10.224, 5.448, 8.937], [7.074, 7.183, 2.775], [9.957, 11.086, 2.435], [6.339, 2.681, 2.995], [5.64, 5.937, 7.935], [6.011, 8.689, 4.295], [4.108, 1.463, 9.716], [8.26, 1.653, 7.494], [4.948, 4.647, 1.326], [8.721, 3.301, 3.521], [6.704, 8.639, 9.286], [8.225, 9.47, 2.087], [7.244, 3.402, 0.401], [3.513, 11.104, 0.276], [11.217, 9.119, 5.62], [0.243, 6.988, 4.428], [1.773, 8.685, 11.107], [0.01, 3.734, 10.442], [6.89, 6.643, 5.065], [8.831, 3.591, 9.843], [2.258, 2.009, 11.186], [2.581, 8.489, 4.799], [7.46, 1.686, 10.046], [10.804, 1.351, 0.628], [3.44, 3.767, 6.042], [10.336, 10.115, 0.119], [3.627, 1.791, 4.777], [7.261, 9.522, 6.799], [9.074, 8.227, 8.348], [7.215, 7.816, 0.24], [9.906, 11.089, 5.914], [3.312, 9.011, 2.094], [0.746, 1.655, 3.751], [1.082, 4.948, 6.355], [4.641, 2.008, 0.831], [0.934, 3.465, 1.924], [8.338, 10.671, 8.941], [0.02, 7.027, 0.012], [6.057, 0.448, 8.266], [3.757, 1.085, 7.191], [7.944, 5.757, 7.388], [3.414, 6.794, 3.412], [9.576, 5.384, 0.13], [3.226, 6.391, 5.732], [9.436, 7.245, 1.549], [9.368, 4.953, 5.183], [4.927, 11.005, 5.413], [3.832, 7.708, 8.963], [6.905, 3.762, 5.18], [9.922, 2.657, 5.536], [1.038, 10.83, 1.596], [4.021, 6.89, 1.038], [2.316, 3.635, 3.963], [9.413, 9.531, 4.132], [4.669, 5.622, 10.293], [2.203, 8.973, 7.523], [1.613, 7.192, 1.728]], "P": [[3.646, 8.905, 8.008], [3.604, 1.35, 11.195], [7.376, 2.755, 4.101], [3.075, 7.527, 2.105], [0.94, 3.048, 3.379], [10.818, 11.107, 1.084], [3.695, 0.573, 5.714], [10.007, 4.536, 10.129], [3.962, 5.38, 0.448]], "Si": [[2.639, 5.114, 6.543], [7.867, 9.277, 8.275], [4.277, 6.121, 8.802], [7.958, 7.93, 1.667], [7.608, 0.844, 8.674], [4.512, 0.479, 8.514]]}}, "run_times": ["melt and quench on the learned potential PET-MAD-S 1.6 (with VASP's single points, to correct its pressure), 6 runs (96 to 102 atoms): 6,883 to 9,800 s each on 4 vCPUs (AMD EPYC).", "r²SCAN+rVV10 relaxation in VASP, 6 runs (96 to 102 atoms): 243 to 896 s each on 16 vCPUs (AMD EPYC, Intel Xeon).", "r²SCAN response to a field in VASP, 4 runs (99 to 102 atoms): 795 to 2,041 s each on 16 vCPUs (AMD EPYC, Intel Xeon).", "r²SCAN response to a field in VASP (again, by damped steps, as the Born charges had missed their sum rule), 4 runs (99 to 102 atoms): 911 to 3,360 s each on 16 vCPUs (AMD EPYC, Intel Xeon).", "r²SCAN+rVV10 force constants in VASP, 4 runs (99 to 102 atoms): 542 to 633 s each on 16 vCPUs (AMD EPYC, Intel Xeon).", "r²SCAN+rVV10 elastic constants in VASP, 6 runs (96 to 102 atoms): 881 to 977 s each on 16 vCPUs (AMD EPYC, Intel Xeon).", "HSE06 levels in VASP, 4 runs (99 to 102 atoms): 153 to 226 s each on 16 vCPUs (AMD EPYC, Intel Xeon).", "r²SCAN optical spectrum in VASP, 4 runs (99 to 102 atoms): 445 to 806 s each on 16 vCPUs (AMD EPYC)."]}